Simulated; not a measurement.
{"formula": "AuIrS2", "space_group": "R-3m", "property": "band gap under pressure", "method": {"name": "r²SCAN, from cells of slightly less and more volume with the shape and atoms relaxed, at 0 K", "program": "dft", "known_error": "In our tests of r²SCAN on nine mostly stiff crystals without moments, the gap's dE/d ln V was on average 1.0 eV from the measured one and its dE/dP 7 meV per GPa, though a soft crystal's error per GPa can be many times that."}, "notes": ["The slopes leave out spin–orbit coupling, which can change them.", "The remaining notes are on the crystal's structure and ground state.", "The gap in r²SCAN is typically 20 to 30% too narrow, by our tests."], "caution": "Some of these results are doubtful; see the notes after them.", "structure": {"cell": {"a": 3.582, "c": 20.759}, "sites": [["Au", "3a", 0, 0, 0], ["Ir", "3b", 0, 0, 0.5], ["S", "6c", 0, 0, 0.1109]], "relaxed_in": "r²SCAN", "starting_structure": "a calculated one from the Open Quantum Materials Database"}, "values": {"gap_slope_with_pressure_meV_per_GPa": 7.2, "gap_slope_with_log_volume_eV": -0.89, "least_direct_gap_slope_with_log_volume_eV": 0.06, "hydrostatic_bulk_modulus_GPa": 123}, "ground_state": {"method": "r²SCAN", "program": "dft", "energy_above_hull_meV_per_atom": 0, "band_gap_eV": 1.3, "band_gap_with_spin_orbit_eV": 1.31, "magnetic_order": "none"}, "notes_on_the_results": {"notes": ["With 2% less and more volume (steps of 0.02 in ln V), and the shape and atoms relaxed, the pressure changes by +2.57 and −2.37 GPa, which is a bulk modulus of 123 GPa. Each 1% of volume changes a by 0.44% and c by 0.11%.", "The r²SCAN gap changes by +18 meV when squeezed and by −18 meV when stretched, so dE/d ln V is −0.89 eV and dE/dP is 7.2 meV per GPa.", "The least direct gap changes by −2 meV when squeezed and by 0 meV when stretched, so its dE/d ln V is 0.06 eV and its dE/dP is −0.5 meV per GPa. The two sides differ, so that slope is rough.", "A slope of under 1 eV in the volume is within the method's error, so even its sign is unsure."]}, "run_times": {"this_property": ["r²SCAN relaxation in a fixed cell, 5 runs (4 atoms, 578 k-points): from 8 s (1 step) to 14 s (3 steps) on 4 vCPUs (AMD EPYC), summing to 53 s.", "r²SCAN single point with band energies, 3 runs (4 atoms, 196 k-points, bands at 40 k-points): 6 to 7 s each on 4 vCPUs (AMD EPYC), summing to 19 s.", "Together these used 4.8 vCPU-minutes."]}}